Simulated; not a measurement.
{"formula": "CaLa6Rh4", "space_group": "P1", "property": "electric field gradients and quadrupole couplings", "method": {"name": "r²SCAN", "program": "dft", "known_error": "In our tests on 74 crystals, 83 quadrupole couplings of various elements lay typically 10% from the measured ones, and within 25% four times in five, though small ones can be far off."}, "notes": ["The gradients are for atoms at rest. Vzz is the tensor's principal value of largest size. A coupling is the size of eQVzz/h, for the isotope's tabulated quadrupole moment Q (Stone, IAEA, INDC(NDS)-0833, 2021). A site's number counts its element's sites in the structure's order."], "caution": "Some of these results are doubtful; see the notes after them.", "values": {"sites": {"Ca": {"Vzz_1e21_V_per_m2": -3.25, "asymmetry": 0.61, "isotope": "43Ca", "quadrupole_coupling_size_MHz": 3.21, "highest_NQR_line_MHz": 0.661}, "La1": {"Vzz_1e21_V_per_m2": -9.6, "asymmetry": 0.46, "Vzz_axis": "at 82° to its shortest bond (to Rh)", "isotope": "139La", "quadrupole_coupling_size_MHz": 47.8, "highest_NQR_line_MHz": 10.0}, "La2": {"Vzz_1e21_V_per_m2": -8.07, "asymmetry": 0.59, "Vzz_axis": "at 75° to its shortest bond (to Rh)", "isotope": "139La", "quadrupole_coupling_size_MHz": 40.2, "highest_NQR_line_MHz": 8.31}, "La3": {"Vzz_1e21_V_per_m2": -7.19, "asymmetry": 0.48, "Vzz_axis": "at 79° to its shortest bond (to Rh)", "isotope": "139La", "quadrupole_coupling_size_MHz": 35.8, "highest_NQR_line_MHz": 7.49}, "La4": {"Vzz_1e21_V_per_m2": -8.91, "asymmetry": 0.91, "Vzz_axis": "at 85° to its shortest bond (to Rh)", "isotope": "139La", "quadrupole_coupling_size_MHz": 44.4, "highest_NQR_line_MHz": 8.67}, "La5": {"Vzz_1e21_V_per_m2": -13.1, "asymmetry": 0.56, "Vzz_axis": "at 84° to its shortest bond (to Rh)", "isotope": "139La", "quadrupole_coupling_size_MHz": 65.3, "highest_NQR_line_MHz": 13.5}, "La6": {"Vzz_1e21_V_per_m2": -12.8, "asymmetry": 0.25, "Vzz_axis": "at 84° to its shortest bond (to Rh)", "isotope": "139La", "quadrupole_coupling_size_MHz": 63.9, "highest_NQR_line_MHz": 13.6}, "Rh1": {"Vzz_1e21_V_per_m2": -18.0, "asymmetry": 0.41}, "Rh2": {"Vzz_1e21_V_per_m2": -15.7, "asymmetry": 0.53}, "Rh3": {"Vzz_1e21_V_per_m2": 16.7, "asymmetry": 0.71}, "Rh4": {"Vzz_1e21_V_per_m2": -13.7, "asymmetry": 0.61}}}, "structure": {"cell": {"a": 6.288, "b": 6.33, "c": 9.049, "alpha": 105, "beta": 100.84, "gamma": 109.96}, "sites": [["Ca", "1a", 0, 0, 0], ["La", "1a", 0.1214, 0.5364, 0.6409], ["La", "1a", 0.4297, 0.2593, 0.4036], ["La", "1a", 0.4628, 0.2201, 0.8199], ["La", "1a", 0.4748, 0.7579, 0.0964], ["La", "1a", 0.7407, 0.9234, 0.5808], ["La", "1a", 0.9287, 0.5192, 0.2173], ["Rh", "1a", 0.0035, 0.4758, 0.9271], ["Rh", "1a", 0.2, 0.9031, 0.5066], ["Rh", "1a", 0.6628, 0.5865, 0.723], ["Rh", "1a", 0.8732, 0.067, 0.3216]], "relaxed_in": "r²SCAN", "starting_structure": "a calculated one from the Alexandria database"}, "ground_state": {"method": "r²SCAN", "program": "dft", "energy_above_hull_meV_per_atom": 57, "magnetic_order": "none"}, "notes_on_the_results": {"notes": ["At Ca, Rh1, Rh2, Rh3 and Rh4, a coarser mesh of k-points may change the gradient by up to a quarter, or by 0.04 × 10²¹ V/m² where it is small.", "Where the asymmetry is near 1, Vzz's sign and axis say little."]}, "run_times": {"this_property": ["r²SCAN single point with electric field gradients, 2 runs (11 atoms): 36 s (320 k-points) and 2.6 min (693 k-points) on 16 vCPUs."]}}